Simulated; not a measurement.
{"material": "amorphous Cu₅₉B₂₁Pd₁₃Zr₇", "nominal_atomic_percent": {"B": 21.0, "Cu": 59.0, "Pd": 13.0, "Zr": 7.0}, "how_its_cells_were_made": "The learned potential PET-MAD-S 1.6 cooled 6 melts of about 100 atoms (starting temperature 2800 to 3300 K) at 77 to 90 K/ps, with its pressure corrected to DFT's, to 45% of their starting temperature, and then to 300 K in a few ps. VASP, in r²SCAN at one k-point, without spin, then relaxed each glass's atoms and volume at 0 K. So fast a quench leaves more disorder than a real glass has, and the composition may really crystallise or unmix.", "cell": "Number 6 of 6. One cell's values scatter about the glass's.", "atoms_in_the_cell": {"B": 21, "Cu": 59, "Pd": 13, "Zr": 7}, "structure": {"method": "A learned potential's quench, relaxed in r²SCAN by VASP.", "cubic_cell_side_angstrom": 10.558, "positions_angstrom": {"B": [[3.49, 2.04, 4.37], [7.71, 5.19, 6.57], [9.13, 4.64, 5.91], [7.74, 6.94, 0.4], [0.92, 1.97, 8.15], [8.56, 7.62, 9.53], [5.53, 2.96, 7.41], [8.05, 8.21, 6.09], [9.61, 1.26, 0.59], [2.09, 10.27, 2.71], [5.67, 8.71, 4.13], [5.43, 1.36, 0.41], [4.44, 3.92, 8.29], [5.28, 5.29, 1.39], [3.54, 3.65, 4.78], [3.08, 0.6, 3.68], [0.11, 4.92, 5.28], [0.32, 7.01, 3.07], [6.08, 6.55, 0.62], [3.08, 4.91, 8.09], [8.68, 0.85, 9.8]], "Cu": [[0.81, 0.91, 4.07], [9.43, 1.83, 8.18], [7.08, 5.84, 2.54], [9.18, 7.06, 1.91], [4.33, 7.3, 8.55], [7.23, 4.48, 4.63], [3.14, 9.66, 7.0], [0.96, 2.18, 10.24], [0.96, 6.87, 1.05], [5.07, 3.33, 0.74], [1.96, 9.45, 4.88], [4.77, 1.89, 9.09], [0.07, 3.14, 6.59], [9.24, 6.16, 4.24], [6.65, 10.24, 3.1], [2.98, 3.55, 9.86], [0.89, 8.94, 7.53], [7.33, 1.79, 4.2], [2.48, 7.06, 7.14], [0.93, 4.12, 8.62], [0.72, 0.41, 1.34], [1.13, 6.91, 4.98], [2.12, 9.15, 0.97], [6.67, 0.2, 9.41], [9.43, 3.26, 4.35], [7.48, 10.15, 5.41], [5.51, 9.99, 0.92], [4.77, 6.74, 2.97], [7.23, 2.48, 9.14], [7.68, 2.95, 6.5], [0.05, 8.06, 9.66], [2.35, 0.58, 8.75], [2.38, 8.58, 9.28], [9.21, 3.2, 10.41], [6.25, 1.05, 7.08], [2.39, 7.56, 2.89], [1.41, 3.26, 4.59], [6.5, 4.58, 8.27], [7.08, 3.45, 2.44], [5.39, 2.72, 5.29], [4.42, 9.84, 9.17], [4.09, 9.38, 2.83], [4.95, 4.28, 3.28], [2.92, 5.46, 4.11], [2.04, 6.13, 9.51], [9.31, 1.14, 5.64], [6.54, 8.11, 2.04], [8.9, 4.31, 8.27], [9.09, 0.47, 3.17], [0.87, 0.58, 6.65], [0.14, 10.55, 9.52], [9.11, 4.7, 1.87], [7.21, 4.71, 0.15], [1.89, 4.89, 6.35], [4.74, 5.36, 9.86], [9.46, 5.83, 10.11], [0.68, 5.03, 3.04], [0.76, 4.47, 0.52], [8.33, 8.57, 3.66]], "Pd": [[9.98, 8.95, 5.52], [6.69, 7.01, 4.93], [6.45, 8.29, 9.77], [4.74, 0.11, 5.08], [3.93, 7.82, 5.11], [0.22, 9.03, 2.84], [4.14, 7.71, 0.58], [3.09, 5.24, 1.44], [10.33, 2.56, 2.17], [7.41, 1.4, 1.18], [7.43, 6.87, 7.75], [3.32, 0.93, 0.49], [5.03, 1.57, 2.65]], "Zr": [[4.79, 5.32, 6.29], [8.7, 9.62, 7.96], [2.44, 2.77, 2.2], [10.1, 6.53, 7.22], [3.11, 2.42, 6.89], [5.73, 8.84, 6.93], [8.64, 9.48, 0.78]]}}, "density": {"method": "The volume that VASP's r²SCAN gave after the learned potential's quench.", "known_error": "Against 31 measured amorphous metals it was 3% high on average, and its root-mean-square error in a change was 9%.", "g_per_cm3": 8.46}, "resistivity": {"method": "Calculated by the Kubo–Greenwood formula, in r²SCAN without spin, by our plane-wave PAW DFT code, at 500 eV on a shifted 3×3×3 mesh. The formula's delta function is broadened to a half-width of 0.1 eV at 1/e of its height. The conductivity is averaged over the axes. The structure is VASP's relaxed one, with no thermal motion, so the temperature enters only by the Fermi function. Spin–orbit coupling, localisation beyond the cell, and a real sample's impurities, voids and surfaces are left out.", "known_error": "It narrowly missed our bar on 93 measured amorphous metals with under 40% of Mn, Fe and Co. It was about 10% low on average, and the root-mean-square error of the logarithm was 26% (32% among films), against 53% for one constant. By a split made afterwards, the 71 that are based on transition metals give 21% against 28%, with 83% of clearly different pairs in the right order, where our bar is 85%. All ten that measure over 300 µΩ cm came out at 0.4 to 0.7 of that. Only one of the 93 held nitrogen, and none was a boride or phosphide of an early transition metal.", "at_300_k_microohm_cm": 151.0, "at_other_broadenings_microohm_cm": {"0.05 eV": 165.0, "0.2 eV": 147.0, "0.4 eV": 142.0}, "notes_on_the_results": {"cautions": ["Among the checked alloys that were calculated at 100 to 200 µΩ cm, one constant did as well as this method (22%), so a small difference from another such alloy may not be real."]}}, "density_of_states": {"method": "Our sums over the same levels, in r²SCAN without spin, by our plane-wave PAW DFT code, each broadened by exp(−x²/s²) with s = 0.15 eV, and counting both spins.", "known_error": "It wasn't checked against measurements. A measured Sommerfeld coefficient is larger than the bare one, by the electrons' coupling to vibrations and spins.", "at_the_fermi_level_per_ev_and_atom": 0.34}, "run_times": ["r²SCAN ground state and Kubo–Greenwood sums in our DFT code (100 atoms): 202 s on 16 vCPUs (AMD EPYC)."]}